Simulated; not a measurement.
{"material": "amorphous Al₂Sr₂O₅ on GaN", "family": "amorphous insulators on GaN and silicon carbide", "design": {"channel": "GaN", "host": "Al", "guest": "Sr", "share": 0.5, "nitrogen": 0}, "what": "one periodic stack of amorphous Al₂Sr₂O₅ and GaN(0001), with two interfaces", "formula": "Al26Ga120Sr26H18N120O74", "method": "Quenched from the melt with the learned potential PET-MAD, and partly relaxed in r²SCAN with the channel's inner planes held. The barriers use this stack's line-up, HSE06 edges for the channel, and dielectric-dependent PBE0 edges for the vibrating glass. The channel is two mirrored halves, whose backs are capped with hydrogen and face each other across a gap.", "check_against_measurements": {"summary": "Barriers for holes were compared with 18 photoemission values from three groups, mostly of simple oxides on GaN. A change of insulator within one group's values was 0.63 eV off, against 1.03 eV for predicting no change, but among the metal oxides alone it was hardly better than predicting no change. Barriers for electrons failed the same check (1.6 eV off, no better than no change), and oxynitrides, the interface's own dipole and the other properties are unchecked.", "properties": {"barrier for holes": {"bar": "missed, with an error in a change of 0.63 eV, where 0.5 was allowed and predicting no change gives 1.03", "least_change_taken_as_resolved": "0.65 eV"}}, "failed": {"barrier for electrons": "an error in a change of 1.63 eV, against a bar of 0.50 and 1.60 for predicting no change"}}, "known_limit": "Against 12 measured cases on GaN and SiC, ten of this method's conduction edges were within about 0.8 eV, as often high as low. MgO's was about 3 eV too low, and that of an oxide of Al and Ti 1.5 eV too high. So a change in the barrier for electrons between insulators was no better than predicting none.", "caveats": ["By our own rule, a cell is partly crystallised if its cations' strongest Bragg peak is over half a perfect crystal's. Glassy ones have 0.15 to 0.4 of it, and some lie between.", "The hybrid's gaps of these glasses can miss those of real films by about 2 eV either way. Silica's is 9.9 eV against a measured 8.9 (Afanas'ev and Stesmans, 2000), and MgO's barriers on GaN are 2.3 eV for holes and 0.1 for electrons, against a measured 1.2 and 2.8 (Supardan and colleagues, 2019)."], "against_photoemission": "This very pair wasn't compared. In the check's Al₂O₃ on GaN, the insulator's conduction edge over the channel's valence edge is 0.13 eV above the median of 3 series of measurements (whose values span 0.8 eV), and the barrier for holes is within 0.1 eV of the median of 2 series of measurements (whose values span 0.8 eV). In the check's Al₀.₆₄Ti₀.₃₆O₁.₆₈ on GaN, the insulator's conduction edge over the channel's valence edge is 1.55 eV above one group's measured value, and the barrier for holes is 0.66 eV above one group's measured value. This design may miss by another amount.", "quench_ps": 13.8, "partly_crystallised": false, "strongest_bragg_peak_of_the_cations": 0.19, "barriers_ev": {"electrons": 2.278, "holes": 0.712}, "r2scan_gap_at_one_k_point_ev": 1.801, "largest_force_left_ev_angstrom": 0.318, "structure_from_learned_potential": {"lattice_angstrom": [[9.567, 5.524, 0.0], [-9.567, 5.524, 0.0], [0.0, 0.0, 50.229]], "sites_fractional": [["Ga", 0.0085, 0.5037, 0.56], ["Ga", 0.1706, 0.8364, 0.561], ["Ga", 0.0004, 0.0041, 0.5606], ["Ga", 0.1717, 0.3322, 0.5587], ["Ga", 0.334, 0.6669, 0.5487], ["Ga", 0.3337, 0.1607, 0.5583], ["Ga", 0.5016, 0.5025, 0.5594], ["Ga", 0.674, 0.8338, 0.5593], ["Ga", 0.5038, 0.9981, 0.5616], ["Ga", 0.6677, 0.3409, 0.5623], ["Ga", 0.8406, 0.6686, 0.5492], ["Ga", 0.8382, 0.1779, 0.5585], ["N", 0.1683, 0.6718, 0.5454], ["N", 0.3382, 0.9959, 0.546], ["N", 0.1678, 0.1649, 0.5457], ["N", 0.3354, 0.4996, 0.5446], ["N", 0.5064, 0.8323, 0.5454], ["N", 0.4992, 0.3342, 0.5467], ["N", 0.6706, 0.6661, 0.5449], ["N", 0.8353, 0.0055, 0.5468], ["N", 0.6662, 0.1717, 0.5476], ["N", 0.8402, 0.4998, 0.5459], ["N", 0.0053, 0.8397, 0.5454], ["N", 0.0077, 0.3388, 0.5451], ["Ga", 0.1635, 0.6673, 0.5061], ["Ga", 0.3346, 0.9994, 0.5076], ["Ga", 0.1669, 0.1663, 0.5072], ["Ga", 0.3332, 0.4968, 0.5057], ["Ga", 0.5037, 0.8369, 0.5062], ["Ga", 0.5002, 0.3329, 0.5078], ["Ga", 0.6646, 0.6665, 0.506], ["Ga", 0.8345, 0.0015, 0.5076], ["Ga", 0.6662, 0.1674, 0.5082], ["Ga", 0.8333, 0.4961, 0.5064], ["Ga", 0.0037, 0.8376, 0.5062], ["Ga", 0.0011, 0.3338, 0.507], ["N", 0.0, 0.5, 0.4941], ["N", 0.1667, 0.8333, 0.4941], ["N", 0.0, 0.0, 0.4941], ["N", 0.1667, 0.3333, 0.4941], ["N", 0.3333, 0.6667, 0.4941], ["N", 0.3333, 0.1667, 0.4941], ["N", 0.5, 0.5, 0.4941], ["N", 0.6667, 0.8333, 0.4941], ["N", 0.5, 0.0, 0.4941], ["N", 0.6667, 0.3333, 0.4941], ["N", 0.8333, 0.6667, 0.4941], ["N", 0.8333, 0.1667, 0.4941], ["Ga", 0.0, 0.5, 0.4552], ["Ga", 0.1667, 0.8333, 0.4552], ["Ga", 0.0, 0.0, 0.4552], ["Ga", 0.1667, 0.3333, 0.4552], ["Ga", 0.3333, 0.6667, 0.4552], ["Ga", 0.3333, 0.1667, 0.4552], ["Ga", 0.5, 0.5, 0.4552], ["Ga", 0.6667, 0.8333, 0.4552], ["Ga", 0.5, 0.0, 0.4552], ["Ga", 0.6667, 0.3333, 0.4552], ["Ga", 0.8333, 0.6667, 0.4552], ["Ga", 0.8333, 0.1667, 0.4552], ["N", 0.1667, 0.6667, 0.4424], ["N", 0.3333, 1.0, 0.4424], ["N", 0.1667, 0.1667, 0.4424], ["N", 0.3333, 0.5, 0.4424], ["N", 0.5, 0.8333, 0.4424], ["N", 0.5, 0.3333, 0.4424], ["N", 0.6667, 0.6667, 0.4424], ["N", 0.8333, 1.0, 0.4424], ["N", 0.6667, 0.1667, 0.4424], ["N", 0.8333, 0.5, 0.4424], ["N", 0.0, 0.8333, 0.4424], ["N", 1.0, 0.3333, 0.4424], ["Ga", 0.1667, 0.6667, 0.4035], ["Ga", 0.3333, 1.0, 0.4035], ["Ga", 0.1667, 0.1667, 0.4035], ["Ga", 0.3333, 0.5, 0.4035], ["Ga", 0.5, 0.8333, 0.4035], ["Ga", 0.5, 0.3333, 0.4035], ["Ga", 0.6667, 0.6667, 0.4035], ["Ga", 0.8333, 1.0, 0.4035], ["Ga", 0.6667, 0.1667, 0.4035], ["Ga", 0.8333, 0.5, 0.4035], ["Ga", 0.0, 0.8333, 0.4035], ["Ga", 1.0, 0.3333, 0.4035], ["N", 0.0, 0.5, 0.3907], ["N", 0.1667, 0.8333, 0.3907], ["N", 0.0, 0.0, 0.3907], ["N", 0.1667, 0.3333, 0.3907], ["N", 0.3333, 0.6667, 0.3907], ["N", 0.3333, 0.1667, 0.3907], ["N", 0.5, 0.5, 0.3907], ["N", 0.6667, 0.8333, 0.3907], ["N", 0.5, 0.0, 0.3907], ["N", 0.6667, 0.3333, 0.3907], ["N", 0.8333, 0.6667, 0.3907], ["N", 0.8333, 0.1667, 0.3907], ["Ga", 0.0, 0.5, 0.3518], ["Ga", 0.1667, 0.8333, 0.3518], ["Ga", 0.0, 0.0, 0.3518], ["Ga", 0.1667, 0.3333, 0.3518], ["Ga", 0.3333, 0.6667, 0.3518], ["Ga", 0.3333, 0.1667, 0.3518], ["Ga", 0.5, 0.5, 0.3518], ["Ga", 0.6667, 0.8333, 0.3518], ["Ga", 0.5, 0.0, 0.3518], ["Ga", 0.6667, 0.3333, 0.3518], ["Ga", 0.8333, 0.6667, 0.3518], ["Ga", 0.8333, 0.1667, 0.3518], ["N", 0.1667, 0.6667, 0.339], ["N", 0.3333, 1.0, 0.339], ["N", 0.1667, 0.1667, 0.339], ["N", 0.3333, 0.5, 0.339], ["N", 0.5, 0.8333, 0.339], ["N", 0.5, 0.3333, 0.339], ["N", 0.6667, 0.6667, 0.339], ["N", 0.8333, 1.0, 0.339], ["N", 0.6667, 0.1667, 0.339], ["N", 0.8333, 0.5, 0.339], ["N", 0.0, 0.8333, 0.339], ["N", 1.0, 0.3333, 0.339], ["H", 0.3333, 1.0, 0.3187], ["H", 0.1667, 0.1667, 0.3187], ["H", 0.3333, 0.5, 0.3187], ["H", 0.5, 0.8333, 0.3187], ["H", 0.6667, 0.6667, 0.3187], ["H", 0.6667, 0.1667, 0.3187], ["H", 0.8333, 0.5, 0.3187], ["H", 0.0, 0.8333, 0.3187], ["H", 1.0, 0.3333, 0.3187], ["Ga", 0.0064, 0.5015, 0.9943], ["Ga", 0.1622, 0.8379, 0.0004], ["Ga", 0.9937, 0.9944, 0.0012], ["Ga", 0.1662, 0.3296, 0.0006], ["Ga", 0.3312, 0.6652, 0.0038], ["Ga", 0.3319, 0.1647, 0.0079], ["Ga", 0.4995, 0.5011, 0.9997], ["Ga", 0.6599, 0.8313, 0.0019], ["Ga", 0.4968, 0.9939, 0.9981], ["Ga", 0.6614, 0.3267, 0.9951], ["Ga", 0.8401, 0.6669, 0.0003], ["Ga", 0.8344, 0.1712, 0.001], ["N", 0.1631, 0.6695, 0.0117], ["N", 0.3359, 0.9993, 0.0134], ["N", 0.1619, 0.1606, 0.0134], ["N", 0.3323, 0.4966, 0.0142], ["N", 0.4962, 0.8338, 0.0145], ["N", 0.5002, 0.3339, 0.0123], ["N", 0.6683, 0.6657, 0.012], ["N", 0.8302, 0.9998, 0.0136], ["N", 0.6609, 0.1632, 0.0111], ["N", 0.8325, 0.4918, 0.0099], ["N", 0.9986, 0.8342, 0.0147], ["N", 0.0033, 0.3374, 0.0122], ["Ga", 0.1643, 0.6659, 0.0511], ["Ga", 0.3341, 0.9975, 0.0526], ["Ga", 0.1641, 0.1659, 0.0528], ["Ga", 0.3335, 0.4991, 0.0523], ["Ga", 0.5001, 0.8343, 0.0526], ["Ga", 0.5033, 0.336, 0.052], ["Ga", 0.6676, 0.6667, 0.0514], ["Ga", 0.8329, 0.0003, 0.052], ["Ga", 0.6652, 0.1663, 0.0506], ["Ga", 0.8339, 0.4976, 0.0498], ["Ga", 0.9996, 0.8333, 0.0525], ["Ga", 0.0005, 0.3351, 0.0511], ["N", 0.0, 0.5, 0.0644], ["N", 0.1667, 0.8333, 0.0644], ["N", 0.0, 0.0, 0.0644], ["N", 0.1667, 0.3333, 0.0644], ["N", 0.3333, 0.6667, 0.0644], ["N", 0.3333, 0.1667, 0.0644], ["N", 0.5, 0.5, 0.0644], ["N", 0.6667, 0.8333, 0.0644], ["N", 0.5, 0.0, 0.0644], ["N", 0.6667, 0.3333, 0.0644], ["N", 0.8333, 0.6667, 0.0644], ["N", 0.8333, 0.1667, 0.0644], ["Ga", 0.0, 0.5, 0.1034], ["Ga", 0.1667, 0.8333, 0.1034], ["Ga", 0.0, 0.0, 0.1034], ["Ga", 0.1667, 0.3333, 0.1034], ["Ga", 0.3333, 0.6667, 0.1034], ["Ga", 0.3333, 0.1667, 0.1034], ["Ga", 0.5, 0.5, 0.1034], ["Ga", 0.6667, 0.8333, 0.1034], ["Ga", 0.5, 0.0, 0.1034], ["Ga", 0.6667, 0.3333, 0.1034], ["Ga", 0.8333, 0.6667, 0.1034], ["Ga", 0.8333, 0.1667, 0.1034], ["N", 0.1667, 0.6667, 0.1162], ["N", 0.3333, 1.0, 0.1162], ["N", 0.1667, 0.1667, 0.1162], ["N", 0.3333, 0.5, 0.1162], ["N", 0.5, 0.8333, 0.1162], ["N", 0.5, 0.3333, 0.1162], ["N", 0.6667, 0.6667, 0.1162], ["N", 0.8333, 1.0, 0.1162], ["N", 0.6667, 0.1667, 0.1162], ["N", 0.8333, 0.5, 0.1162], ["N", 0.0, 0.8333, 0.1162], ["N", 1.0, 0.3333, 0.1162], ["Ga", 0.1667, 0.6667, 0.1551], ["Ga", 0.3333, 1.0, 0.1551], ["Ga", 0.1667, 0.1667, 0.1551], ["Ga", 0.3333, 0.5, 0.1551], ["Ga", 0.5, 0.8333, 0.1551], ["Ga", 0.5, 0.3333, 0.1551], ["Ga", 0.6667, 0.6667, 0.1551], ["Ga", 0.8333, 1.0, 0.1551], ["Ga", 0.6667, 0.1667, 0.1551], ["Ga", 0.8333, 0.5, 0.1551], ["Ga", 0.0, 0.8333, 0.1551], ["Ga", 1.0, 0.3333, 0.1551], ["N", 0.0, 0.5, 0.1679], ["N", 0.1667, 0.8333, 0.1679], ["N", 0.0, 0.0, 0.1679], ["N", 0.1667, 0.3333, 0.1679], ["N", 0.3333, 0.6667, 0.1679], ["N", 0.3333, 0.1667, 0.1679], ["N", 0.5, 0.5, 0.1679], ["N", 0.6667, 0.8333, 0.1679], ["N", 0.5, 0.0, 0.1679], ["N", 0.6667, 0.3333, 0.1679], ["N", 0.8333, 0.6667, 0.1679], ["N", 0.8333, 0.1667, 0.1679], ["Ga", 0.0, 0.5, 0.2068], ["Ga", 0.1667, 0.8333, 0.2068], ["Ga", 0.0, 0.0, 0.2068], ["Ga", 0.1667, 0.3333, 0.2068], ["Ga", 0.3333, 0.6667, 0.2068], ["Ga", 0.3333, 0.1667, 0.2068], ["Ga", 0.5, 0.5, 0.2068], ["Ga", 0.6667, 0.8333, 0.2068], ["Ga", 0.5, 0.0, 0.2068], ["Ga", 0.6667, 0.3333, 0.2068], ["Ga", 0.8333, 0.6667, 0.2068], ["Ga", 0.8333, 0.1667, 0.2068], ["N", 0.1667, 0.6667, 0.2196], ["N", 0.3333, 1.0, 0.2196], ["N", 0.1667, 0.1667, 0.2196], ["N", 0.3333, 0.5, 0.2196], ["N", 0.5, 0.8333, 0.2196], ["N", 0.5, 0.3333, 0.2196], ["N", 0.6667, 0.6667, 0.2196], ["N", 0.8333, 1.0, 0.2196], ["N", 0.6667, 0.1667, 0.2196], ["N", 0.8333, 0.5, 0.2196], ["N", 0.0, 0.8333, 0.2196], ["N", 1.0, 0.3333, 0.2196], ["H", 0.3333, 1.0, 0.2399], ["H", 0.1667, 0.1667, 0.2399], ["H", 0.3333, 0.5, 0.2399], ["H", 0.5, 0.8333, 0.2399], ["H", 0.6667, 0.6667, 0.2399], ["H", 0.6667, 0.1667, 0.2399], ["H", 0.8333, 0.5, 0.2399], ["H", 0.0, 0.8333, 0.2399], ["H", 1.0, 0.3333, 0.2399], ["O", 0.8694, 0.2214, 0.5942], ["O", 0.6285, 0.9293, 0.6954], ["O", 0.5876, 0.2576, 0.8861], ["O", 0.1518, 0.6727, 0.748], ["O", 0.165, 0.9023, 0.9664], ["Al", 0.0368, 0.3545, 0.6061], ["O", 0.7999, 0.5398, 0.891], ["O", 0.5095, 0.9564, 0.5961], ["O", 0.2799, 0.7563, 0.9304], ["O", 0.2386, 0.3281, 0.8591], ["O", 0.6765, 0.3957, 0.5966], ["Al", 0.6232, 0.4307, 0.8805], ["O", 0.3126, 0.1261, 0.594], ["O", 0.8206, 0.7938, 0.9239], ["Al", 0.1853, 0.6403, 0.7161], ["O", 0.6234, 0.1361, 0.7409], ["Sr", 0.785, 0.3445, 0.6338], ["Al", 0.1339, 0.1712, 0.875], ["Al", 0.8098, 0.9968, 0.9552], ["O", 0.8483, 0.3583, 0.8568], ["Al", 0.4486, 0.8529, 0.6849], ["O", 0.9731, 0.5668, 0.7933], ["O", 0.0107, 0.6576, 0.8537], ["O", 0.3658, 0.6556, 0.9684], ["O", 0.7306, 0.7946, 0.7488], ["O", 0.0765, 0.1693, 0.8015], ["Sr", 0.7139, 0.5428, 0.9369], ["O", 0.5288, 0.9619, 0.7882], ["Al", 0.1407, 0.0709, 0.7869], ["Sr", 0.3184, 0.409, 0.7108], ["O", 0.837, 0.237, 0.696], ["O", 0.6839, 0.8139, 0.5949], ["Sr", 0.0237, 0.2664, 0.9274], ["Al", 0.1479, 0.5786, 0.9292], ["O", 0.9613, 0.119, 0.8684], ["Sr", 0.3836, 0.2122, 0.84], ["Sr", 0.6382, 0.5301, 0.7495], ["O", 0.2598, 0.0409, 0.8046], ["O", 0.3688, 0.4319, 0.6632], ["Al", 0.2784, 0.9038, 0.9417], ["O", 0.1918, 0.0278, 0.6423], ["O", 0.0426, 0.509, 0.5956], ["O", 0.4976, 0.5345, 0.5946], ["Sr", 0.4048, 0.552, 0.8832], ["Sr", 0.5546, 0.884, 0.7439], ["O", 0.8942, 0.6914, 0.9657], ["O", 0.3702, 0.7175, 0.71], ["O", 0.1785, 0.0349, 0.8691], ["Sr", 0.3945, 0.2756, 0.9375], ["Sr", 0.1262, 0.7797, 0.8136], ["Al", 0.7794, 0.0113, 0.8622], ["Al", 0.9041, 0.8159, 0.7507], ["Al", 0.7112, 0.8511, 0.9093], ["Al", 0.5483, 0.471, 0.6702], ["O", 0.7285, 0.8429, 0.8746], ["Sr", 0.7632, 0.8047, 0.693], ["O", 0.0337, 0.5005, 0.9023], ["O", 0.9887, 0.1811, 0.7368], ["O", 0.1735, 0.1672, 0.91], ["Al", 0.4652, 0.7987, 0.947], ["O", 0.9889, 0.9196, 0.7224], ["O", 0.4515, 0.9483, 0.9609], ["Al", 0.7611, 0.08, 0.6779], ["O", 0.4078, 0.9884, 0.6875], ["O", 0.6868, 0.0787, 0.879], ["O", 0.3556, 0.0523, 0.9207], ["Al", 0.6463, 0.0799, 0.8111], ["O", 0.6203, 0.3051, 0.9596], ["O", 0.2053, 0.3275, 0.9652], ["O", 0.894, 0.3924, 0.745], ["Al", 0.9798, 0.572, 0.7589], ["Al", 0.9743, 0.8443, 0.9459], ["Al", 0.1534, 0.9894, 0.6086], ["O", 0.572, 0.3374, 0.6552], ["O", 0.8433, 0.1631, 0.9649], ["Al", 0.7355, 0.2712, 0.7623], ["O", 0.5886, 0.4491, 0.8476], ["Sr", 0.5966, 0.2215, 0.697], ["O", 0.1904, 0.1701, 0.7002], ["O", 0.5209, 0.4535, 0.9047], ["O", 0.0891, 0.8675, 0.9184], ["Sr", 0.4321, 0.0211, 0.6356], ["O", 0.2168, 0.1354, 0.7547], ["O", 0.1442, 0.8356, 0.5965], ["O", 0.2557, 0.4971, 0.9237], ["O", 0.5332, 0.7706, 0.9176], ["O", 0.1197, 0.6873, 0.6887], ["O", 0.0212, 0.3439, 0.6403], ["Sr", 0.7912, 0.0185, 0.6199], ["Sr", 0.6255, 0.1315, 0.9244], ["Sr", 0.7613, 0.4357, 0.8172], ["O", 0.4057, 0.7862, 0.6522], ["Sr", 0.8577, 0.0408, 0.7807], ["O", 0.7588, 0.033, 0.828], ["Al", 0.3306, 0.4965, 0.9543], ["O", 0.1797, 0.34, 0.5952], ["O", 0.9567, 0.9782, 0.9644], ["Al", 0.9355, 0.5163, 0.8763], ["Sr", 0.1089, 0.1887, 0.6581], ["O", 0.6447, 0.8626, 0.966], ["O", 0.1233, 0.4546, 0.7101], ["Sr", 0.4495, 0.719, 0.6108], ["O", 0.5609, 0.4627, 0.7056], ["Al", 0.2054, 0.0261, 0.9033], ["Al", 0.961, 0.3115, 0.7217], ["Sr", 0.9226, 0.7912, 0.8775], ["Sr", 0.4205, 0.0972, 0.7681], ["O", 0.6305, 0.3421, 0.7735], ["Al", 0.6779, 0.2117, 0.8633], ["O", 0.004, 0.9959, 0.5973], ["O", 0.9891, 0.9043, 0.78], ["Sr", 0.0174, 0.2919, 0.8311], ["O", 0.4878, 0.4972, 0.9627], ["O", 0.8788, 0.647, 0.7477], ["O", 0.7854, 0.2192, 0.7917], ["O", 0.6739, 0.6348, 0.6569], ["O", 0.5885, 0.1682, 0.8324], ["O", 0.7957, 0.0243, 0.9218], ["Al", 0.092, 0.1034, 0.729], ["Sr", 0.4028, 0.3307, 0.6198], ["Sr", 0.7348, 0.64, 0.6124], ["Sr", 0.1888, 0.5594, 0.6612], ["Sr", 0.1668, 0.9234, 0.6877], ["O", 0.6765, 0.113, 0.6513], ["O", 0.8682, 0.0159, 0.6658], ["O", 0.0517, 0.5033, 0.959]]}, "structure_after_r2scan": {"lattice_angstrom": [[9.567, 5.524, 0.0], [-9.567, 5.524, 0.0], [0.0, 0.0, 50.229]], "sites_fractional": [["Ga", 0.0052, 0.5032, 0.5599], ["Ga", 0.1713, 0.8371, 0.5618], ["Ga", 0.9993, 0.0037, 0.5605], ["Ga", 0.1719, 0.3331, 0.5589], ["Ga", 0.3359, 0.6676, 0.5513], ["Ga", 0.334, 0.1608, 0.5578], ["Ga", 0.502, 0.4997, 0.5593], ["Ga", 0.6707, 0.8303, 0.5599], ["Ga", 0.5064, 0.9963, 0.5616], ["Ga", 0.6652, 0.3364, 0.5615], ["Ga", 0.8384, 0.6687, 0.5489], ["Ga", 0.838, 0.176, 0.5588], ["N", 0.169, 0.6714, 0.5463], ["N", 0.3388, 0.9949, 0.5462], ["N", 0.1673, 0.1655, 0.5458], ["N", 0.3363, 0.5002, 0.5451], ["N", 0.5063, 0.8312, 0.5452], ["N", 0.4989, 0.3322, 0.546], ["N", 0.6684, 0.6644, 0.5444], ["N", 0.8338, 0.0034, 0.5468], ["N", 0.6674, 0.1703, 0.5472], ["N", 0.8375, 0.4995, 0.5458], ["N", 0.0055, 0.8386, 0.5459], ["N", 0.0069, 0.339, 0.5453], ["Ga", 0.1649, 0.6676, 0.5068], ["Ga", 0.3348, 0.9991, 0.5078], ["Ga", 0.1668, 0.1666, 0.5073], ["Ga", 0.3332, 0.4978, 0.5063], ["Ga", 0.5029, 0.8359, 0.5065], ["Ga", 0.5, 0.3328, 0.5075], ["Ga", 0.6641, 0.6664, 0.5059], ["Ga", 0.8339, 0.0011, 0.5079], ["Ga", 0.6661, 0.167, 0.5082], ["Ga", 0.8331, 0.4961, 0.5065], ["Ga", 0.0042, 0.8379, 0.5065], ["Ga", 0.001, 0.3336, 0.5072], ["N", 0.0, 0.5, 0.4941], ["N", 0.1667, 0.8333, 0.4941], ["N", 0.0, 0.0, 0.4941], ["N", 0.1667, 0.3333, 0.4941], ["N", 0.3333, 0.6667, 0.4941], ["N", 0.3333, 0.1667, 0.4941], ["N", 0.5, 0.5, 0.4941], ["N", 0.6667, 0.8333, 0.4941], ["N", 0.5, 0.0, 0.4941], ["N", 0.6667, 0.3333, 0.4941], ["N", 0.8333, 0.6667, 0.4941], ["N", 0.8333, 0.1667, 0.4941], ["Ga", 0.0, 0.5, 0.4552], ["Ga", 0.1667, 0.8333, 0.4552], ["Ga", 0.0, 0.0, 0.4552], ["Ga", 0.1667, 0.3333, 0.4552], ["Ga", 0.3333, 0.6667, 0.4552], ["Ga", 0.3333, 0.1667, 0.4552], ["Ga", 0.5, 0.5, 0.4552], ["Ga", 0.6667, 0.8333, 0.4552], ["Ga", 0.5, 0.0, 0.4552], ["Ga", 0.6667, 0.3333, 0.4552], ["Ga", 0.8333, 0.6667, 0.4552], ["Ga", 0.8333, 0.1667, 0.4552], ["N", 0.1667, 0.6667, 0.4424], ["N", 0.3333, 1.0, 0.4424], ["N", 0.1667, 0.1667, 0.4424], ["N", 0.3333, 0.5, 0.4424], ["N", 0.5, 0.8333, 0.4424], ["N", 0.5, 0.3333, 0.4424], ["N", 0.6667, 0.6667, 0.4424], ["N", 0.8333, 1.0, 0.4424], ["N", 0.6667, 0.1667, 0.4424], ["N", 0.8333, 0.5, 0.4424], ["N", 0.0, 0.8333, 0.4424], ["N", 1.0, 0.3333, 0.4424], ["Ga", 0.1667, 0.6667, 0.4035], ["Ga", 0.3333, 1.0, 0.4035], ["Ga", 0.1667, 0.1667, 0.4035], ["Ga", 0.3333, 0.5, 0.4035], ["Ga", 0.5, 0.8333, 0.4035], ["Ga", 0.5, 0.3333, 0.4035], ["Ga", 0.6667, 0.6667, 0.4035], ["Ga", 0.8333, 1.0, 0.4035], ["Ga", 0.6667, 0.1667, 0.4035], ["Ga", 0.8333, 0.5, 0.4035], ["Ga", 0.0, 0.8333, 0.4035], ["Ga", 1.0, 0.3333, 0.4035], ["N", 0.0, 0.5, 0.3907], ["N", 0.1667, 0.8333, 0.3907], ["N", 0.0, 0.0, 0.3907], ["N", 0.1667, 0.3333, 0.3907], ["N", 0.3333, 0.6667, 0.3907], ["N", 0.3333, 0.1667, 0.3907], ["N", 0.5, 0.5, 0.3907], ["N", 0.6667, 0.8333, 0.3907], ["N", 0.5, 0.0, 0.3907], ["N", 0.6667, 0.3333, 0.3907], ["N", 0.8333, 0.6667, 0.3907], ["N", 0.8333, 0.1667, 0.3907], ["Ga", 0.0, 0.5, 0.3518], ["Ga", 0.1667, 0.8333, 0.3518], ["Ga", 0.0, 0.0, 0.3518], ["Ga", 0.1667, 0.3333, 0.3518], ["Ga", 0.3333, 0.6667, 0.3518], ["Ga", 0.3333, 0.1667, 0.3518], ["Ga", 0.5, 0.5, 0.3518], ["Ga", 0.6667, 0.8333, 0.3518], ["Ga", 0.5, 0.0, 0.3518], ["Ga", 0.6667, 0.3333, 0.3518], ["Ga", 0.8333, 0.6667, 0.3518], ["Ga", 0.8333, 0.1667, 0.3518], ["N", 0.1667, 0.6667, 0.339], ["N", 0.3333, 1.0, 0.339], ["N", 0.1667, 0.1667, 0.339], ["N", 0.3333, 0.5, 0.339], ["N", 0.5, 0.8333, 0.339], ["N", 0.5, 0.3333, 0.339], ["N", 0.6667, 0.6667, 0.339], ["N", 0.8333, 1.0, 0.339], ["N", 0.6667, 0.1667, 0.339], ["N", 0.8333, 0.5, 0.339], ["N", 0.0, 0.8333, 0.339], ["N", 1.0, 0.3333, 0.339], ["H", 0.3333, 1.0, 0.3187], ["H", 0.1667, 0.1667, 0.3187], ["H", 0.3333, 0.5, 0.3187], ["H", 0.5, 0.8333, 0.3187], ["H", 0.6667, 0.6667, 0.3187], ["H", 0.6667, 0.1667, 0.3187], ["H", 0.8333, 0.5, 0.3187], ["H", 0.0, 0.8333, 0.3187], ["H", 1.0, 0.3333, 0.3187], ["Ga", 0.0055, 0.5026, 0.9942], ["Ga", 0.1616, 0.8395, 0.0003], ["Ga", 0.9924, 0.9954, 0.0007], ["Ga", 0.1649, 0.3306, 0.0004], ["Ga", 0.3306, 0.6665, 0.0036], ["Ga", 0.3308, 0.1649, 0.0073], ["Ga", 0.4974, 0.5015, 0.9995], ["Ga", 0.6587, 0.8325, 0.0016], ["Ga", 0.4954, 0.9949, 0.9979], ["Ga", 0.6597, 0.3276, 0.9951], ["Ga", 0.8392, 0.6684, 0.0001], ["Ga", 0.8334, 0.1722, 0.0009], ["N", 0.1625, 0.6707, 0.0116], ["N", 0.3351, 0.0002, 0.0134], ["N", 0.161, 0.1616, 0.0131], ["N", 0.3311, 0.4977, 0.0141], ["N", 0.4955, 0.835, 0.0144], ["N", 0.4988, 0.3348, 0.0123], ["N", 0.6669, 0.6667, 0.0118], ["N", 0.8294, 0.0006, 0.0136], ["N", 0.6599, 0.1642, 0.0112], ["N", 0.832, 0.4936, 0.0098], ["N", 0.9977, 0.8356, 0.0146], ["N", 0.0025, 0.3386, 0.0122], ["Ga", 0.1641, 0.6661, 0.051], ["Ga", 0.3342, 0.9979, 0.0524], ["Ga", 0.1639, 0.166, 0.0525], ["Ga", 0.3334, 0.4993, 0.0522], ["Ga", 0.4999, 0.8345, 0.0524], ["Ga", 0.5029, 0.3359, 0.0518], ["Ga", 0.6673, 0.6669, 0.0512], ["Ga", 0.8327, 0.0003, 0.0519], ["Ga", 0.665, 0.1664, 0.0505], ["Ga", 0.8337, 0.498, 0.0497], ["Ga", 0.9994, 0.8335, 0.0524], ["Ga", 0.0004, 0.3353, 0.051], ["N", 0.0, 0.5, 0.0644], ["N", 0.1667, 0.8333, 0.0644], ["N", 0.0, 0.0, 0.0644], ["N", 0.1667, 0.3333, 0.0644], ["N", 0.3333, 0.6667, 0.0644], ["N", 0.3333, 0.1667, 0.0644], ["N", 0.5, 0.5, 0.0644], ["N", 0.6667, 0.8333, 0.0644], ["N", 0.5, 0.0, 0.0644], ["N", 0.6667, 0.3333, 0.0644], ["N", 0.8333, 0.6667, 0.0644], ["N", 0.8333, 0.1667, 0.0644], ["Ga", 0.0, 0.5, 0.1034], ["Ga", 0.1667, 0.8333, 0.1034], ["Ga", 0.0, 0.0, 0.1034], ["Ga", 0.1667, 0.3333, 0.1034], ["Ga", 0.3333, 0.6667, 0.1034], ["Ga", 0.3333, 0.1667, 0.1034], ["Ga", 0.5, 0.5, 0.1034], ["Ga", 0.6667, 0.8333, 0.1034], ["Ga", 0.5, 0.0, 0.1034], ["Ga", 0.6667, 0.3333, 0.1034], ["Ga", 0.8333, 0.6667, 0.1034], ["Ga", 0.8333, 0.1667, 0.1034], ["N", 0.1667, 0.6667, 0.1162], ["N", 0.3333, 1.0, 0.1162], ["N", 0.1667, 0.1667, 0.1162], ["N", 0.3333, 0.5, 0.1162], ["N", 0.5, 0.8333, 0.1162], ["N", 0.5, 0.3333, 0.1162], ["N", 0.6667, 0.6667, 0.1162], ["N", 0.8333, 1.0, 0.1162], ["N", 0.6667, 0.1667, 0.1162], ["N", 0.8333, 0.5, 0.1162], ["N", 0.0, 0.8333, 0.1162], ["N", 1.0, 0.3333, 0.1162], ["Ga", 0.1667, 0.6667, 0.1551], ["Ga", 0.3333, 1.0, 0.1551], ["Ga", 0.1667, 0.1667, 0.1551], ["Ga", 0.3333, 0.5, 0.1551], ["Ga", 0.5, 0.8333, 0.1551], ["Ga", 0.5, 0.3333, 0.1551], ["Ga", 0.6667, 0.6667, 0.1551], ["Ga", 0.8333, 1.0, 0.1551], ["Ga", 0.6667, 0.1667, 0.1551], ["Ga", 0.8333, 0.5, 0.1551], ["Ga", 0.0, 0.8333, 0.1551], ["Ga", 1.0, 0.3333, 0.1551], ["N", 0.0, 0.5, 0.1679], ["N", 0.1667, 0.8333, 0.1679], ["N", 0.0, 0.0, 0.1679], ["N", 0.1667, 0.3333, 0.1679], ["N", 0.3333, 0.6667, 0.1679], ["N", 0.3333, 0.1667, 0.1679], ["N", 0.5, 0.5, 0.1679], ["N", 0.6667, 0.8333, 0.1679], ["N", 0.5, 0.0, 0.1679], ["N", 0.6667, 0.3333, 0.1679], ["N", 0.8333, 0.6667, 0.1679], ["N", 0.8333, 0.1667, 0.1679], ["Ga", 0.0, 0.5, 0.2068], ["Ga", 0.1667, 0.8333, 0.2068], ["Ga", 0.0, 0.0, 0.2068], ["Ga", 0.1667, 0.3333, 0.2068], ["Ga", 0.3333, 0.6667, 0.2068], ["Ga", 0.3333, 0.1667, 0.2068], ["Ga", 0.5, 0.5, 0.2068], ["Ga", 0.6667, 0.8333, 0.2068], ["Ga", 0.5, 0.0, 0.2068], ["Ga", 0.6667, 0.3333, 0.2068], ["Ga", 0.8333, 0.6667, 0.2068], ["Ga", 0.8333, 0.1667, 0.2068], ["N", 0.1667, 0.6667, 0.2196], ["N", 0.3333, 1.0, 0.2196], ["N", 0.1667, 0.1667, 0.2196], ["N", 0.3333, 0.5, 0.2196], ["N", 0.5, 0.8333, 0.2196], ["N", 0.5, 0.3333, 0.2196], ["N", 0.6667, 0.6667, 0.2196], ["N", 0.8333, 1.0, 0.2196], ["N", 0.6667, 0.1667, 0.2196], ["N", 0.8333, 0.5, 0.2196], ["N", 0.0, 0.8333, 0.2196], ["N", 1.0, 0.3333, 0.2196], ["H", 0.3333, 1.0, 0.2399], ["H", 0.1667, 0.1667, 0.2399], ["H", 0.3333, 0.5, 0.2399], ["H", 0.5, 0.8333, 0.2399], ["H", 0.6667, 0.6667, 0.2399], ["H", 0.6667, 0.1667, 0.2399], ["H", 0.8333, 0.5, 0.2399], ["H", 0.0, 0.8333, 0.2399], ["H", 1.0, 0.3333, 0.2399], ["O", 0.8703, 0.2153, 0.5945], ["O", 0.6247, 0.94, 0.6946], ["O", 0.5806, 0.2654, 0.8857], ["O", 0.1429, 0.6912, 0.7468], ["O", 0.163, 0.907, 0.9668], ["Al", 0.0329, 0.358, 0.6059], ["O", 0.7936, 0.5462, 0.8909], ["O", 0.525, 0.9571, 0.5956], ["O", 0.2756, 0.7596, 0.9306], ["O", 0.2311, 0.3326, 0.8599], ["O", 0.6669, 0.3771, 0.5964], ["Al", 0.6171, 0.439, 0.8803], ["O", 0.314, 0.1285, 0.5934], ["O", 0.8141, 0.7993, 0.9233], ["Al", 0.1776, 0.6655, 0.7146], ["O", 0.6186, 0.159, 0.7396], ["Sr", 0.7807, 0.3352, 0.6323], ["Al", 0.1255, 0.1734, 0.875], ["Al", 0.8048, 0.9995, 0.9546], ["O", 0.8427, 0.3665, 0.8569], ["Al", 0.4434, 0.8658, 0.685], ["O", 0.9542, 0.5929, 0.7909], ["O", 0.0006, 0.6643, 0.8528], ["O", 0.3632, 0.6578, 0.9681], ["O", 0.7368, 0.8293, 0.7486], ["O", 0.0744, 0.191, 0.8008], ["Sr", 0.7072, 0.5461, 0.9366], ["O", 0.5258, 0.9809, 0.7874], ["Al", 0.1403, 0.0943, 0.7864], ["Sr", 0.3246, 0.4688, 0.7036], ["O", 0.8296, 0.2511, 0.6942], ["O", 0.6892, 0.8015, 0.5945], ["Sr", 0.0187, 0.2701, 0.9271], ["Al", 0.1437, 0.5825, 0.9287], ["O", 0.9536, 0.1242, 0.8686], ["Sr", 0.379, 0.2227, 0.8405], ["Sr", 0.6351, 0.5626, 0.7493], ["O", 0.2575, 0.0632, 0.8044], ["O", 0.3923, 0.4648, 0.6573], ["Al", 0.2714, 0.9065, 0.9414], ["O", 0.199, 0.047, 0.642], ["O", 0.0216, 0.5057, 0.5961], ["O", 0.506, 0.5202, 0.5947], ["Sr", 0.3988, 0.5577, 0.8823], ["Sr", 0.5529, 0.9063, 0.7435], ["O", 0.8881, 0.6951, 0.9652], ["O", 0.3632, 0.7361, 0.7106], ["O", 0.1682, 0.036, 0.8688], ["Sr", 0.3895, 0.2781, 0.9365], ["Sr", 0.1061, 0.801, 0.8121], ["Al", 0.7722, 0.0203, 0.8613], ["Al", 0.9089, 0.8474, 0.7496], ["Al", 0.7043, 0.8569, 0.9084], ["Al", 0.5696, 0.5214, 0.668], ["O", 0.7215, 0.8514, 0.8737], ["Sr", 0.7668, 0.8234, 0.6938], ["O", 0.0306, 0.5107, 0.9017], ["O", 0.9931, 0.2171, 0.7357], ["O", 0.1652, 0.1671, 0.91], ["Al", 0.4587, 0.8017, 0.9466], ["O", 0.9968, 0.9591, 0.7222], ["O", 0.4477, 0.9513, 0.9609], ["Al", 0.7568, 0.0905, 0.677], ["O", 0.4104, 0.0066, 0.6861], ["O", 0.6765, 0.084, 0.8781], ["O", 0.3491, 0.0539, 0.9201], ["Al", 0.6444, 0.0983, 0.8099], ["O", 0.6162, 0.3072, 0.9596], ["O", 0.2019, 0.3304, 0.9649], ["O", 0.8863, 0.4162, 0.7427], ["Al", 0.9693, 0.5964, 0.7567], ["Al", 0.9663, 0.8467, 0.9452], ["Al", 0.1554, 0.999, 0.6087], ["O", 0.6191, 0.4009, 0.6559], ["O", 0.8419, 0.1661, 0.9649], ["Al", 0.7309, 0.2957, 0.7608], ["O", 0.5811, 0.4609, 0.8478], ["Sr", 0.5988, 0.2377, 0.6953], ["O", 0.2016, 0.2164, 0.6996], ["O", 0.514, 0.4601, 0.9046], ["O", 0.0839, 0.8691, 0.9186], ["Sr", 0.4171, 0.9961, 0.6325], ["O", 0.2173, 0.1604, 0.7546], ["O", 0.1519, 0.8438, 0.5979], ["O", 0.2513, 0.5008, 0.9235], ["O", 0.5273, 0.7757, 0.9173], ["O", 0.1176, 0.727, 0.6885], ["O", 0.0196, 0.3576, 0.6402], ["Sr", 0.7775, 0.0067, 0.6196], ["Sr", 0.6181, 0.134, 0.9235], ["Sr", 0.7559, 0.4496, 0.8169], ["O", 0.388, 0.7842, 0.6535], ["Sr", 0.8604, 0.0709, 0.7784], ["O", 0.7576, 0.0529, 0.8272], ["Al", 0.3274, 0.4992, 0.9538], ["O", 0.1785, 0.35, 0.5952], ["O", 0.9523, 0.9808, 0.964], ["Al", 0.9298, 0.5249, 0.8759], ["Sr", 0.1088, 0.2091, 0.6565], ["O", 0.6414, 0.8654, 0.966], ["O", 0.1098, 0.4831, 0.7057], ["Sr", 0.4759, 0.6804, 0.6229], ["O", 0.576, 0.5425, 0.7031], ["Al", 0.198, 0.0268, 0.9029], ["Al", 0.956, 0.3376, 0.7193], ["Sr", 0.9145, 0.7968, 0.8768], ["Sr", 0.4195, 0.122, 0.7682], ["O", 0.6277, 0.3682, 0.7719], ["Al", 0.6721, 0.2209, 0.8628], ["O", 0.0052, 0.9994, 0.597], ["O", 0.9908, 0.9252, 0.7798], ["Sr", 0.0151, 0.3028, 0.8325], ["O", 0.4834, 0.4979, 0.9627], ["O", 0.8762, 0.6771, 0.744], ["O", 0.7786, 0.2399, 0.7901], ["O", 0.6714, 0.6842, 0.6515], ["O", 0.585, 0.1833, 0.8318], ["O", 0.7882, 0.0289, 0.9215], ["Al", 0.1016, 0.1446, 0.7283], ["Sr", 0.4256, 0.3234, 0.6215], ["Sr", 0.7498, 0.6342, 0.6116], ["Sr", 0.1443, 0.5956, 0.6558], ["Sr", 0.177, 0.9638, 0.6888], ["O", 0.6635, 0.1104, 0.6503], ["O", 0.8701, 0.0344, 0.6654], ["O", 0.0485, 0.506, 0.9588]]}, "definitions": "The barrier for holes is the channel's valence edge less the insulator's, and that for electrons is the insulator's conduction edge less the channel's. By our own rule, the glass's valence edge passes over one filled level for every 20 anions, which in oxides usually puts it 0.2 to 0.7 eV under the highest, and with nitrogen can put it further. Its conduction edge passes over up to as many empty levels that are spread over fewer than ten atoms.", "run_times": ["r²SCAN and HSE06 on the channel's crystal (4 atoms): 11 s on 16 vCPUs (Intel Xeon).", "melt, quench and vibrations of the glass with PET-MAD, 6 runs (108 atoms): 1,453 to 2,055 s each on 4 vCPUs (AMD EPYC).", "r²SCAN relaxation of the glass in the DFT code, 6 runs (108 atoms): 130 to 742 s each on 16 vCPUs (AMD EPYC).", "levels of the glass in the DFT code, once with HSE06 and twice with dielectric-dependent PBE0, 6 runs (108 atoms): 203 to 327 s each on 16 vCPUs (AMD EPYC).", "melt and quench of the insulator on the channel with PET-MAD, 10 runs (294 atoms): 889 to 1,935 s each on 16 vCPUs (AMD EPYC, Intel Xeon).", "r²SCAN relaxation of the stack in the DFT code, 10 runs (384 atoms): 499 to 1,219 s each on 16 vCPUs (AMD EPYC, Intel Xeon)."]}